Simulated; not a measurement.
{"formula": "Ba3TiMoO8", "space_group": "R3m", "property": "elastic stiffness", "method": {"name": "r²SCAN, from the stresses under small strains with the atoms relaxed, at 0 K", "program": "dft", "known_error": "In our tests of r²SCAN on semiconductors and insulators without moments, the bulk modulus was typically 6% from the measured one (167 crystals), and the shear modulus 4%, mostly too high (57)."}, "notes": ["The remaining notes are on the crystal's structure and ground state.", "In a wide-gap oxide of Ti, V, Nb, Ta, Mo or W, the gap in r²SCAN is typically 0 to 15% below the measured edge of absorption, by our tests."], "caution": "Some of these results are doubtful; see the notes after them.", "structure": {"cell": {"a": 5.944, "c": 21.41}, "sites": [["Ba", "3a", 0, 0, 0], ["Ba", "3a", 0, 0, 0.1879], ["Ba", "3a", 0, 0, 0.4036], ["Ti", "3a", 0, 0, 0.7929], ["Mo", "3a", 0, 0, 0.6058], ["O", "3a", 0, 0, 0.5238], ["O", "3a", 0, 0, 0.8774], ["O", "9b", 0.1649, 0.8351, 0.7623], ["O", "9b", 0.1705, 0.8295, 0.2991]], "relaxed_in": "r²SCAN", "starting_structure": "a calculated one from the Alexandria database"}, "values": {"bulk_modulus_GPa": null, "shear_modulus_GPa": null, "young_modulus_GPa": null, "poisson_ratio": null, "elastically_stable": null, "elastic_constants_GPa": null, "density_g_per_cm3": 5.2}, "ground_state": {"method": "r²SCAN", "program": "dft", "energy_above_hull_meV_per_atom": 21, "magnetic_order": "none"}, "notes_on_the_results": {"notes": ["A strain of about 1% moves atoms by up to 0.17 Å, too far for the stresses to be taken as linear in it, so there are no reliable elastic constants. The crystal is very soft along that motion, or unstable. Atoms of the site O2, counting that element's sites in the structure's order, move furthest, one of them roughly along [120], under the strain ε₁ = +1% (x along a and y in the plane of a and b).", "A linear fit to the stresses all the same gives, in GPa, C₁₁ = 85.0, C₁₂ = 57.6, C₁₃ = 54.3, C₃₃ = 162, C₄₄ = 23.6, C₁₄ = −11.5 (atoms relaxed under strains of about 1%, x along a and y in the plane of a and b). Hill's mean of those gives a bulk modulus of 71.4 GPa and a shear modulus of 17.6 GPa. These numbers may be far off, and don't count as results."]}, "run_times": {"this_property": ["r²SCAN relaxation in a fixed cell for the elastic constants, 4 runs (13 atoms, 108 k-points): from 24 s (8 steps) to 33 s (9 steps) on 16 vCPUs (AMD EPYC), summing to 1.9 min."]}}